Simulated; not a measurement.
{"formula": "K3GdAs2S8", "space_group": "C2/c", "property": "lattice thermal conductivity", "of": {"temperature_K": 600}, "method": {"name": "the phonons' Boltzmann equation with three-phonon, four-phonon and isotope scattering but none by spins, and wave-like tunnelling between branches, on forces from r²SCAN+rVV10", "program": "The DFT code, phono3py 4.13 and FourPhonon 1.3, with our own scripts for the force constants", "known_error": "In our tests near 300 K, some in PBEsol, crystals that were too anharmonic for this method or had imaginary modes came out at 0.3 to 4 times the measured value."}, "notes": ["The forces are those of the ferromagnetic state that was calculated, at 0 K. Heat that the spins carry is left out, and so is their scattering of phonons. That scattering would lower the lattice's part, above all where the spins are disordered. In our test at 300 K, MnF₂, MnO and MnTe, and NiO and Fe₂O₃ with a U, came out at 0.7 to 1.4 times their measured conductivities, but Cr₂O₃ at 3.4 times.", "An element's sites are numbered in the order in which the structure lists them.", "Wavevectors q are in the reciprocal axes of the conventional cell. After ≡ comes the shortest equivalent one.", "The remaining notes are on the crystal's structure and ground state.", "The gap in r²SCAN+rVV10 is typically 20 to 30% too narrow, by our tests.", "r²SCAN+rVV10 can choose the wrong magnetic order, or give one to a crystal that really has none."], "caution": "Some of these results are doubtful; see the notes after them.", "structure": {"cell": {"a": 10.342, "b": 18.553, "c": 8.749, "beta": 116.55}, "sites": [["K", "4a", 0, 0, 0], ["K", "4e", 0, 0.2359, 0.25], ["K", "4e", 0, 0.4947, 0.25], ["Gd", "4e", 0, 0.7435, 0.25], ["As", "8f", 0.2192, 0.3782, 0.1032], ["S", "8f", 0.0122, 0.3568, 0.5186], ["S", "8f", 0.1817, 0.1758, 0.65], ["S", "8f", 0.2002, 0.172, 0.0627], ["S", "8f", 0.246, 0.0084, 0.8728]], "relaxed_in": "r²SCAN+rVV10", "starting_structure": "a measured one from the Crystallography Open Database"}, "values": {"conductivity_W_per_m_K": null}, "ground_state": {"method": "r²SCAN+rVV10", "program": "dft", "energy_above_hull_meV_per_atom": 0, "magnetic_order": "ferromagnetic", "kind_of_order_is_decided_in_this_method": false}, "notes_on_the_results": {"notes": ["The conductivity isn't settled, since at 600 K the calculated widths of its phonons are on average 28.1% of their frequencies, counting none as over 100%, and we trust this perturbation theory only up to 8%. Without four-phonon scattering, whose calculated rates are unsure once they are so high, the mean width would be 15.7%. The fitted force constants give no imaginary phonon.", "The solution itself came to 0.32 W/(m K), as a mean over directions. That and the figures below may be far off, and count as no values. In our tests, crystals that were too anharmonic mostly came out at 0.4 to 0.9 times their measured conductivities, but CuI at 4 times. The force constants were fitted to the forces in 70 randomly displaced supercells, with Born charges found by perturbation theory with PBEsol, on the crystal as relaxed in that.", "By direction, the solution came to 0.32 W/(m K) along a, 0.31 along b and 0.28 along c, and its principal values are 0.26, 0.31 and 0.38. The lowest lies 20° from c.", "The heat capacity is 1.51 MJ/(m³ K). In displacements as large as classical thermal motion's, the cubic forces are 27% of the harmonic ones. The strongest bonds set that figure, which says little of a loosely held atom. Over all the modes, most of which carry little heat, the phonons' widths are on average 28.1% of their frequencies, and would be 15.7% without four-phonon scattering. Four-phonon collisions make 41% of the scattering of those that carry the heat.", "Half of the heat is carried by phonons below 79 cm⁻¹, and nine tenths below 417, in a spectrum that reaches 467 and whose widest gap runs from 267 to 383. Half is carried by free paths of over 0.26 nm, in modes that hold 4.8% of the heat capacity. Half is carried by phonons that are faster than 1.0 km/s, and half by those that live longer than 0.32 ps. These medians follow whichever modes still carry the heat, so more scattering can raise them.", "By frequency, in steps of 50 cm⁻¹ from zero, the shares of the heat are 39, 19, 14, 6, 5, 3, 0, 0, 8 and 5%. By branch, counted from the lowest at each wavevector, the first 6 carry 8, 14, 5, 5, 2 and 2%, and the other 78 together 64%.", "These are the 8 modes with the largest shares of the heat on this mesh of 210 wavevectors, each with its number of equivalent wavevectors, its frequency, speed and lifetime, and their joint share: branch 2 at q = (1/5, 1/3, −1/7), ×4, 17 cm⁻¹, 1.6 km/s, 2.9 ps, 3.2%; branch 2 at q = (1/5, 1/3, 0), ×4, 20 cm⁻¹, 1.9 km/s, 2.0 ps, 3.0%; branch 3 at q = (0, 1/3, 0), ×2, 18 cm⁻¹, 2.8 km/s, 1.2 ps, 2.2%; branch 2 at q = (0, 0, 1/7), ×2, 12 cm⁻¹, 2.0 km/s, 2.3 ps, 2.1%; branch 1 at q = (0, 1/3, 1/7), ×4, 15 cm⁻¹, 1.6 km/s, 2.0 ps, 2.0%; branch 4 at q = (0, 1/3, 1/7), ×4, 26 cm⁻¹, 2.9 km/s, 0.50 ps, 1.7%; branch 4 at q = (1/5, 0, 0), ×2, 29 cm⁻¹, 4.0 km/s, 0.38 ps, 1.5%; branch 1 at q = (1/5, 0, −1/7), ×2, 12 cm⁻¹, 1.7 km/s, 2.0 ps, 1.5%. The modes nearest Γ also stand for the longer waves that the mesh misses, so their shares, and those of the lowest frequencies, depend on the mesh. The four-phonon rates are sampled at random, so the lifetime and share of a mode that is scattered mostly that way can be far off.", "It would be 17% higher without four-phonon scattering, the same with one isotope of each element, and the same by relaxation times, which treat every collision as resisting the flow. Tunnelling between modes gives 87% of it, or 0.28 W/(m K), which is left out of the shares of the heat above. In grains of 100 nm, whose walls scatter every phonon, it is 0.32 W/(m K), or 100% as much. That includes 0.28 W/(m K) of tunnelling, which was calculated again with the walls' scattering added to the modes' widths. Of the heat in those grains, tunnelling aside, half is carried below 80 cm⁻¹ and nine tenths below 418, and the lowest three branches carry 27%. With tunnelling, the conductivity within such a grain is 0.32 W/(m K) along a, 0.31 along b and 0.28 along c. Tunnelling isn't calculated again for the mean values without four-phonon scattering and with one isotope of each element, but is held at 0.28 W/(m K).", "By the fitted force constants, the lowest optical mode at Γ is 22 cm⁻¹, moving the atoms mostly along b, with 99% of its kinetic energy on K (99% on K1); and the lowest mode of the waves that double the cell, at the zone-boundary point q = (1, 0, 0) ≡ (0, 1, 0), is 17 cm⁻¹, with 47% of its kinetic energy on S (21% on S2 and 15% on S3), 22% on Gd, 19% on As and 12% on K (12% on K2). Under 40 cm⁻¹ the fit can be off by tens of cm⁻¹, and can hide a weak instability. A mode can be low because its atoms are heavy, so these shares needn't show which atom is held most loosely.", "At 600 K its phonons are strongly damped. Heat then also shifts their frequencies, which is left out, and can change the value by a third or more.", "A separate calculation of its harmonic spectrum, by frozen waves, found no imaginary mode at its own wavevectors.", "The remaining notes are on the crystal's structure and ground state.", "The magnetic order is undecided, since the lowest states are too close to rank with confidence."]}, "run_times": {"this_property": ["Drawing of randomly displaced supercells: 3 s on 4 vCPUs (AMD EPYC).", "r²SCAN+rVV10 single point, 74 runs (spin-polarised): from 25 s (84 atoms, 4 k-points) to 4.1 min (140 atoms, 2×2×2 k-mesh) on 16 vCPUs (AMD EPYC), summing to 85 min.", "PBEsol single point (28 atoms, 16 k-points, spin-polarised): 31 s on 4 vCPUs (AMD EPYC).", "PBEsol single point (28 atoms, 48 k-points, spin-polarised): 23 s on 16 vCPUs (AMD EPYC).", "PBEsol relaxation (28 atoms, 16 k-points, spin-polarised, 7 steps): 29 s on 16 vCPUs (AMD EPYC).", "PBEsol single point with band energies, 2 runs (28 atoms, 48 k-points, spin-polarised): 32 s (bands at 10 k-points) and 59 s (bands at 44 k-points) on 16 vCPUs (AMD EPYC).", "PBEsol DFPT permittivity and Born charges with their ground state (28 atoms, 3×3×3 k-mesh, further k-points of its own for the field's response, spin-polarised): 2.8 min on 16 vCPUs (AMD EPYC).", "phono3py and FourPhonon, phonon Boltzmann transport with three-phonon scattering and randomly sampled four-phonon processes, after a fit of force constants to given forces (28 atoms, 210 three-phonon q-points): 8.5 min on 16 vCPUs (AMD EPYC).", "Together these used 26 vCPU-hours."]}}